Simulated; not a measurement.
{"formula": "K3VMo3O13·2H2O", "space_group": "C2/m", "property": "band gap under pressure", "method": {"name": "r²SCAN, from cells of slightly less and more volume with the shape and atoms relaxed, at 0 K", "program": "dft", "known_error": "In our tests of r²SCAN on nine mostly stiff crystals without moments, the gap's dE/d ln V was on average 1.0 eV from the measured one and its dE/dP 7 meV per GPa, though a soft crystal's error per GPa can be many times that."}, "notes": ["The remaining notes are on the crystal's structure and ground state.", "In a chromate or an alkali metal's vanadate, the gap in r²SCAN can be too wide, as four were by 15 to 23% in our tests."], "caution": "Some of these results are doubtful; see the notes after them.", "values": {"gap_slope_with_pressure_meV_per_GPa": -7.5, "gap_slope_with_log_volume_eV": 0.23, "least_direct_gap_slope_with_log_volume_eV": 0.23, "hydrostatic_bulk_modulus_GPa": 30.7}, "structure": {"cell": {"a": 14.711, "b": 12.765, "c": 9.295, "beta": 128.56}, "sites": [["K", "2a", 0, 0, 0], ["K", "2d", 0, 0.5, 0.5], ["K", "8j", 0.2143, 0.1943, 0.2712], ["V", "4i", 0.117, 0, 0.4932], ["Mo", "4i", 0.2715, 0, 0.9636], ["Mo", "8j", 0.066, 0.1763, 0.7275], ["O", "4i", 0.059, 0, 0.693], ["O", "4i", 0.1518, 0, 0.3591], ["O", "4i", 0.2359, 0, 0.11], ["O", "4i", 0.2507, 0, 0.7098], ["O", "4i", 0.4201, 0, 0.1048], ["O", "8j", 0.0386, 0.1754, 0.8826], ["O", "8j", 0.0796, 0.306, 0.6946], ["O", "8j", 0.0871, 0.1451, 0.4971], ["O", "8j", 0.1321, 0.3637, 0.3553], ["O", "8j", 0.2272, 0.1418, 0.883], ["H", "8j", 0.0491, 0.3741, 0.2664], ["H", "8j", 0.1655, 0.4156, 0.323]], "relaxed_in": "r²SCAN", "starting_structure": "a measured one from the Crystallography Open Database"}, "ground_state": {"method": "r²SCAN", "program": "dft", "energy_above_hull_meV_per_atom": 8, "band_gap_eV": 3.23, "magnetic_order": "none"}, "notes_on_the_results": {"notes": ["With 2% less and more volume (steps of 0.02 in ln V), and the shape and atoms relaxed, the pressure changes by +0.66 and −0.57 GPa, which is a bulk modulus of 30.7 GPa. Each 1% of volume changes a by 0.39%, b by 0.32% and c by 0.29%, and the angles too.", "The r²SCAN gap changes by −4 meV when squeezed and by +5 meV when stretched, so dE/d ln V is 0.23 eV and dE/dP is −7.5 meV per GPa.", "The gap stays direct, so the least direct gap has nearly the same slope.", "A slope of under 1 eV in the volume is within the method's error, so even its sign is unsure."]}, "run_times": {"this_property": ["r²SCAN relaxation in a fixed cell, 7 runs (52 atoms, 60 k-points): from 36 s (4 steps) to 3.1 min (9 steps) on 16 vCPUs, summing to 11 min.", "r²SCAN single point with band energies, 3 runs (52 atoms, 18 k-points): from 14 s to 24 s (both of those: bands at 24 k-points) on 16 vCPUs (Intel Xeon), summing to 61 s.", "Together these used 3.3 vCPU-hours."]}}